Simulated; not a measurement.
{"formula": "ZrIrSn", "space_group": "P-62c", "property": "Mössbauer parameters", "of": {"nucleus": "119Sn"}, "method": {"name": "r²SCAN", "program": "dft", "known_error": "In our tests its isomer shifts missed 27 measured ones by 0.12 mm/s on average, and its splittings were typically a quarter off, and too large for tin(II)."}, "notes": ["The parameters are for atoms at rest. Velocities are for the γ ray of 23.87 keV. The splitting has the sign of eQVzz, for the excited level's tabulated quadrupole moment Q of −132 mb (Stone, IAEA, INDC(NDS)-0833, 2021).", "The isomer shift is against CaSnO₃ or SnO₂, from the density at the nucleus by a straight line that is fitted to the measured shifts of 27 sites. How well it ranks similar crystals hasn't been tested.", "Spin–orbit coupling is left out, which can move the gradients at and beside Ir and Sn. In our tests it moved some heavy elements' by next to nothing, and Bi's in Bi₂Se₃ by over half.", "Where the asymmetry is near 1, the signs and Vzz's axis say little."], "values": {"sites": {"Sn": {"isomer_shift_mm_per_s": 1.45, "quadrupole_splitting_mm_per_s": 0.48, "Vzz_1e21_V_per_m2": 4.97, "asymmetry": 0.99}}}, "structure": {"cell": {"a": 7.343, "c": 7.405}, "sites": [["Zr", "6h", 0.0185, 0.4045, 0.25], ["Ir", "2b", 0, 0, 0.25], ["Ir", "4f", "1/3", "2/3", 0.5385], ["Sn", "6g", 0.7299, 0, 0]], "relaxed_in": "r²SCAN", "starting_structure": "a calculated one from the Materials Project"}, "ground_state": {"method": "r²SCAN", "program": "dft", "energy_above_hull_meV_per_atom": 0, "magnetic_order": "none"}, "notes_on_the_results": {"notes": ["At Sn the asymmetry is so near 1 that the quadrupole splitting and Vzz have no sign.", "By Löwdin's projections, Sn's valence shell holds 1.33 s and 3.01 p electrons, of which the p orbital along the axis of Vzz holds 0.97 electrons, and the two across it 1.02 each on average. These counts move charge from anions to cations, so they compare only between sites with like neighbours, and to about 0.03 electron. In our tests an imbalance of under 0.2 electron followed the gradient poorly. In a few test crystals an s electron was worth about +3.6 mm/s of shift, and a p electron −0.4.", "The remaining notes are on the crystal's structure and ground state.", "Spin–orbit coupling takes the ground state's density of states at the Fermi level from 0.42 to 0.33 per eV per atom."]}, "run_times": {"this_property": ["r²SCAN single point with electric field gradients, 2 runs (18 atoms): 14 s (7×7×7 k-mesh) and 25 s (9×9×9 k-mesh) on 16 vCPUs (AMD EPYC).", "r²SCAN single point (18 atoms, 7×7×7 k-mesh): 22 s on 16 vCPUs (AMD EPYC).", "Together these used 16 vCPU-minutes."]}}